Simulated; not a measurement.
{"formula": "Rb2CaMnF6", "space_group": "Fm-3m", "property": "magnetic ground state among collinear orders", "method": {"name": "r²SCAN+U (U = 1.7 eV on Mn)", "program": "dft", "known_error": "On oxides and halides with a U in our tests, it told rightly whether a magnet has a net moment or is an antiferromagnet in 158 of 184, missed measured ordered moments by 0.3 μB on average, and gave an order to 10 of 11 that really have none. Its competing phases and elements may have used any of our builds. Put on one zero, their energies agreed within 0.13 meV per atom in nine of ten, but about one magnetic run in fifty ended in another state."}, "notes": ["The moments are spins alone, and a site's is that within a sphere whose radius is about 0.4 of its atom's shortest bond.", "In our tests on five chlorides and bromides, the gap in r²SCAN with a U was up to 1.5 eV too narrow. We have tested no fluoride, whose gap may be several eV too narrow."], "caution": "Some of these results are doubtful; see the notes after them.", "structure": {"cell": {"a": 8.684}, "sites": [["Rb", "8c", 0.25, 0.25, 0.25], ["Ca", "4a", 0, 0, 0], ["Mn", "4b", 0.5, 0.5, 0.5], ["F", "24e", 0.2564, 0, 0]], "relaxed_in": "r²SCAN+U (U = 1.7 eV on Mn)", "starting_structure": "a calculated one from the Alexandria database"}, "values": {"magnetic_order": "ferromagnetic", "kind_of_order_is_decided_in_this_method": false, "net_moment_μB_per_formula_unit": 5.0, "magnetisation_T": 0.36, "site_moments_μB": {"Mn": 4.27}, "list_of_orders": [{"order": "spins opposed in half of the Mn–Mn pairs at 6.14 Å", "energy_meV_per_magnetic_atom": -0.2}, {"order": "spins opposed in 2/3 of the Mn–Mn pairs at 6.14 Å", "energy_meV_per_magnetic_atom": -0.1}, {"order": "parallel spins", "energy_meV_per_magnetic_atom": 0}]}, "ground_state": {"method": "r²SCAN+U", "program": "dft", "energy_above_hull_meV_per_atom": 0}, "notes_on_the_results": {"notes": ["By their coarse meshes of k-points, the list's energies can be several meV off.", "The lowest orders that were compared lie within 1 meV per magnetic atom of each other, so in this method the crystal would order only below about 10 K, if at all, unless other pairs of spins couple more strongly.", "The magnetic order is undecided, since the lowest states are too close to rank with confidence. One of them has opposed spins and no net moment, and the values are for another.", "No state is clearly lower than this one, of those found from three collinear starts. The list's distances and energies, per Mn, are from rougher runs with fewer k-points, on the structure relaxed from parallel spins. With the full k-points, and relaxed only where that promised a gain, the best other state lies 0.2 meV per Mn lower. That is so slight that parallel spins are shown by convention. The gap depends on the order: in r²SCAN+U and on the same k-points, another state, with opposed spins and no net moment, has a gap that is 0.22 eV wider."]}}